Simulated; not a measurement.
{"formula": "NiPt12Cu6", "space_group": "R-3", "property": "orbital make-up of the electronic states", "method": {"name": "r²SCAN, with Löwdin's projections of the states", "program": "our DFT code", "known_error": "In our tests on 61 crystals, our DFT code and VASP agreed within 0.05 eV on a centre and 1 point on a share nine times in ten, but another choice of orbitals often changes a share by 10 to 60% of itself, and typically moves a centre by 0.1 eV, or by 0.3 for an early metal's d and 0.7 for a metal's p."}, "notes": ["Our DFT code projects the states on free atoms' orbitals, made orthogonal by Löwdin's method, and our own script averages over energy, so counts and shares are approximate.", "A shell's centre is the mean energy of the middle 80% of its filled states, over all its element's atoms, and its marks are the means around their 10% and 90% points. Its count includes its share of the bonds, so a formally empty shell has one too.", "Energies are from the Fermi level, and states are counted down to −12 eV. A shell may have gaps between its marks, so its centre is a mean and needn't be a level. Weight in a distant band can pull a mark far out, and the centre too.", "Densities of states are of both spins, and are converged to about 5%, except beside narrow peaks and in dips. Those at the Fermi level are averaged over about 0.1 eV, so beside a steep edge they take in its tail.", "The rest of the states lies in shells that aren't named, such as most elements' outer s, or in no orbital, as between the atoms. Most metals' empty p shells aren't projected on, so their neighbours' counts and shares take in part of that weight.", "These states are calculated without spin–orbit coupling, which would split Pt 5d.", "The remaining notes are on the crystal's structure and ground state.", "r²SCAN can give a metal moments that are too large, or that the real one lacks, and can choose the wrong order."], "structure": {"cell": {"a": 11.781, "c": 6.64}, "sites": [["Ni", "3a", 0, 0, 0], ["Pt", "18f", 0.0172, 0.1423, 0.6663], ["Pt", "18f", 0.07, 0.5621, 0.6686], ["Cu", "18f", 0.0355, 0.2825, 0.3332]], "relaxed_in": "r²SCAN", "starting_structure": "a calculated one from the Alexandria database"}, "values": {"filled_shells": {"Ni 3d": {"electrons_per_atom": 8.8, "centre_eV": -1.74, "lower_mark_eV": -3.9, "upper_mark_eV": -0.4}, "Pt 5d": {"electrons_per_atom": 9.0, "centre_eV": -3.41, "lower_mark_eV": -5.9, "upper_mark_eV": -0.7}, "Cu 3d": {"electrons_per_atom": 9.7, "centre_eV": -2.37, "lower_mark_eV": -4.2, "upper_mark_eV": -1.0}}, "states_at_the_fermi_level_per_eV_per_atom": 0.74, "mean_states_per_eV_per_atom_in_ranges_from_the_fermi_level": {"−1.5 to 0 eV": 1.45, "−0.3 to 0 eV": 1.0, "0 to 0.3 eV": 0.75, "0 to 1.5 eV": 0.43}, "shares_at_the_fermi_level_percent": {"Pt 5d": 68, "Ni 3d": 14, "Cu 3d": 10, "the rest": 9}, "states_at_the_fermi_level_per_eV_per_atom_of_its_element": {"Ni 3d": 1.91, "Pt 5d": 0.79, "Cu 3d": 0.23}}, "ground_state": {"method": "r²SCAN", "program": "our DFT code", "energy_above_hull_meV_per_atom": 34, "magnetic_order": "ferromagnetic"}, "notes_on_the_results": {"notes": ["Within 1.5 eV of the Fermi level the density of states, per eV and atom and averaged over about 0.1 eV, is highest (1.88) at −1.00 eV. Within 1.5 eV of the Fermi level it is lowest (0.23) at +1.10 eV."]}, "run_times": {"this_property": ["Our DFT code, r²SCAN single point with density of states, 2 runs (19 atoms, 12×12×12 k-mesh for the density of states, spin-polarised): 8.5 min (7×7×7 k-mesh) and 13 min (10×10×10 k-mesh) on 16 vCPUs (Intel Xeon)."]}}